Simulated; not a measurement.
{"formula": "CsDyCdSe3", "space_group": "Cmcm", "property": "relaxed structure and ground state", "method": {"name": "PBE+D3", "program": "our DFT code", "in_general": "The crystal is relaxed with density functional theory in our DFT code, a plane-wave PAW code, using PBE+D3, with spin. That is PBE, a GGA functional, with the D3(BJ) correction for dispersion forces. DFT starts from a learned potential's guess (PET-MAD or PET-OMat) where that lies near the starting structure, and from the starting structure too where the guess goes far. A few collinear magnetic orders are tried wherever a moment survives, and the relaxation keeps the starting symmetry unless such an order lowers it. All this is at 0 K, for perfectly ordered crystals, without zero-point energy, spin–orbit coupling or a Hubbard U.", "caveats": ["Holding 4f in the core can leave false steps in formation energy against La and Lu, which keep it in the valence. We haven't measured them in PBE+D3. A frozen 4f shell overstates the lanthanides' contraction. In our r²SCAN tests against measured cells, insulators' volumes were typically 2% too large with Pr or Nd and 1 to 2% too small with Dy to Tm, against 0.5% too large with Y, La or Lu.", "Our PAW files hold the 4f electrons of Dy in the core, as those of a trivalent ion, so its 4f moments and levels are left out unless a method treats that shell by name."]}, "notes": ["Dy is calculated as trivalent, with its 4f electrons held in the core, so their moment and levels are left out. Its PAW file is pslibrary's, regenerated by Quantum ESPRESSO 7.5's atomic code with an added f projector that was set by agreement with VASP.", "Holding 4f in the core can leave false steps in formation energy against La and Lu, which keep it in the valence. We haven't measured them in PBE+D3. A frozen 4f shell overstates the lanthanides' contraction. In our r²SCAN tests against measured cells, insulators' volumes were typically 2% too large with Pr or Nd and 1 to 2% too small with Dy to Tm, against 0.5% too large with Y, La or Lu."], "structure": {"cell": {"a": 4.226, "b": 15.869, "c": 11.015}, "sites": [["Cs", "4c", 0, 0.2558, 0.25], ["Dy", "4a", 0, 0, 0], ["Cd", "4c", 0, 0.5417, 0.25], ["Se", "4c", 0, 0.9383, 0.25], ["Se", "8f", 0, 0.3789, 0.5433]], "relaxed_in": "PBE+D3", "starting_structure": "a measured one from the Crystallography Open Database", "before_relaxation": {"space_group": "Cmcm", "cell": {"a": 4.242, "b": 15.827, "c": 11.083}, "sites": [["Cs", "4c", 0, 0.2574, 0.25], ["Dy", "4a", 0, 0, 0], ["Cd", "4c", 0, 0.5417, 0.25], ["Se", "4c", 0, 0.9402, 0.25], ["Se", "8f", 0, 0.3798, 0.5453]]}}, "values": {"volume_Å3_per_atom": 30.78, "density_g_per_cm3": 5.8, "formation_energy_eV_per_atom": -1.37, "band_gap_eV": 2.13, "least_direct_gap_eV": 2.13, "magnetic_order_without_4f_moments": "none"}, "measured": ["Measured at 153 K: a = 4.242 Å, b = 15.827 Å and c = 11.083 Å (Mitchell et al., Inorganic Chemistry, 2003; COD 4313794). The relaxed volume is 0.7% smaller. In the measured cell, the relaxed fractional coordinates put every atom within 0.03 Å of its measured place."], "notes_on_the_results": {"notes": ["Relaxed CsDyCdSe₃: space group Cmcm, 12 atoms in the primitive cell, 30.78 Å³ per atom, 5.80 g/cm³", "Neighbours: Cs has 8 Se (2 at 3.59, 4 at 3.77 and 2 at 3.78 Å). Dy has 6 Se (4 at 2.90 and 2 at 2.92 Å) [DySe₆ octahedron, angles 86 to 94°]. Cd has 4 Se (2 at 2.60 and 2 at 2.68 Å) [CdSe₄ tetrahedron, angles 104 to 122°]. Se1 has 2 Cd at 2.68 Å, 2 Dy at 2.92 Å and 2 Cs at 3.59 Å. Se2 has 1 Cd at 2.60 Å, 2 Dy at 2.90 Å and 3 Cs (2 at 3.77 and 1 at 3.78 Å). The shortest Dy–Cd distance is 3.53 Å and Cs–Cd 4.00 Å.", "Formation energy: −1.370 eV per atom, from bcc Cs (space group Im-3m), hcp Dy (space group P6_3/mmc), hcp Cd (space group P6_3/mmc) and trigonal Se (space group P3_121).", "Magnetism: no moments survive from a start with parallel spins. Dy's 4f moment is left out, since its 4f electrons are held in the core.", "Band gap (PBE+D3): 2.13 eV, direct, at Γ."]}, "run_times": {"this_calculation": ["Our DFT code, PBE+D3 single point, 2 runs (12 atoms): 13 s (120 k-points) and 21 s (24 k-points, spin-polarised) on 4 vCPUs (AMD EPYC).", "Our DFT code, PBE+D3 relaxation (12 atoms, 24 k-points, 7 steps): 46 s on 4 vCPUs (AMD EPYC).", "Our DFT code, PBE+D3 single point with band energies, 2 runs (12 atoms, 24 k-points): 6 s (bands at 4 k-points) and 17 s (bands at 49 k-points) on 4 vCPUs (AMD EPYC).", "s-dftd3, D3 dispersion energies at several volumes (12 atoms): 1 s on 4 vCPUs (Intel Xeon).", "Together these used 6.9 vCPU-minutes."]}}